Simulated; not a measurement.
{"formula": "Nb12MoO33", "space_group": "P1", "property": "electric field gradients and quadrupole couplings", "method": {"name": "r²SCAN", "program": "dft", "known_error": "In our tests on 74 crystals, 83 quadrupole couplings of various elements lay typically 10% from the measured ones, and within 25% four times in five, though small ones can be far off."}, "notes": ["The gradients are for atoms at rest. Vzz is the tensor's principal value of largest size. A coupling is the size of eQVzz/h, for the isotope's tabulated quadrupole moment Q (Stone, IAEA, INDC(NDS)-0833, 2021). A site's number counts its element's sites in the structure's order.", "The remaining notes are on the crystal's structure and ground state.", "The gap in r²SCAN is typically 20 to 30% too narrow, by our tests."], "caution": "Some of these results are doubtful; see the notes after them.", "values": {"sites": {"Nb1": {"Vzz_1e21_V_per_m2": -4.6, "asymmetry": 0.26, "Vzz_axis": "towards a neighbouring O", "isotope": "93Nb", "quadrupole_coupling_size_MHz": 35.6, "highest_NQR_line_MHz": 5.89}, "Nb2": {"Vzz_1e21_V_per_m2": -12.6, "asymmetry": 0.32, "Vzz_axis": "towards a neighbouring O", "isotope": "93Nb", "quadrupole_coupling_size_MHz": 97.8, "highest_NQR_line_MHz": 16.2}, "Nb3": {"Vzz_1e21_V_per_m2": 3.27, "asymmetry": 0.88, "Vzz_axis": "at 30° to its shortest bond (to O)", "isotope": "93Nb", "quadrupole_coupling_size_MHz": 25.3, "highest_NQR_line_MHz": 3.94}, "Nb4": {"Vzz_1e21_V_per_m2": -6.14, "asymmetry": 0.35, "Vzz_axis": "towards a neighbouring O", "isotope": "93Nb", "quadrupole_coupling_size_MHz": 47.5, "highest_NQR_line_MHz": 7.84}, "Nb5": {"Vzz_1e21_V_per_m2": -2.39, "asymmetry": 0.63, "Vzz_axis": "towards a neighbouring O", "isotope": "93Nb", "quadrupole_coupling_size_MHz": 18.5, "highest_NQR_line_MHz": 2.98}, "Nb6": {"Vzz_1e21_V_per_m2": -4.36, "asymmetry": 0.66, "Vzz_axis": "at 15° to its shortest bond (to O)", "isotope": "93Nb", "quadrupole_coupling_size_MHz": 33.8, "highest_NQR_line_MHz": 5.43}, "Nb7": {"Vzz_1e21_V_per_m2": -4.36, "asymmetry": 0.64, "Vzz_axis": "at 15° to its shortest bond (to O)", "isotope": "93Nb", "quadrupole_coupling_size_MHz": 33.7, "highest_NQR_line_MHz": 5.43}, "Nb8": {"Vzz_1e21_V_per_m2": -2.41, "asymmetry": 0.71, "Vzz_axis": "towards a neighbouring O", "isotope": "93Nb", "quadrupole_coupling_size_MHz": 18.6, "highest_NQR_line_MHz": 2.97}, "Nb9": {"Vzz_1e21_V_per_m2": -6.14, "asymmetry": 0.35, "Vzz_axis": "towards a neighbouring O", "isotope": "93Nb", "quadrupole_coupling_size_MHz": 47.5, "highest_NQR_line_MHz": 7.83}, "Nb10": {"Vzz_1e21_V_per_m2": 3.27, "asymmetry": 0.87, "Vzz_axis": "at 30° to its shortest bond (to O)", "isotope": "93Nb", "quadrupole_coupling_size_MHz": 25.3, "highest_NQR_line_MHz": 3.95}, "Nb11": {"Vzz_1e21_V_per_m2": -12.7, "asymmetry": 0.32, "Vzz_axis": "towards a neighbouring O", "isotope": "93Nb", "quadrupole_coupling_size_MHz": 97.9, "highest_NQR_line_MHz": 16.2}, "Nb12": {"Vzz_1e21_V_per_m2": -4.59, "asymmetry": 0.31, "Vzz_axis": "towards a neighbouring O", "isotope": "93Nb", "quadrupole_coupling_size_MHz": 35.5, "highest_NQR_line_MHz": 5.87}, "Mo": {"Vzz_1e21_V_per_m2": 7.28, "asymmetry": 0.15, "isotope": "95Mo", "quadrupole_coupling_size_MHz": 3.88, "highest_NQR_line_MHz": 1.16}, "O1": {"Vzz_1e21_V_per_m2": -2.04, "asymmetry": 0.22, "isotope": "17O", "quadrupole_coupling_size_MHz": 1.26, "highest_NQR_line_MHz": 0.376}, "O2": {"Vzz_1e21_V_per_m2": 3.55, "asymmetry": 0.16, "isotope": "17O", "quadrupole_coupling_size_MHz": 2.2, "highest_NQR_line_MHz": 0.656}, "O3": {"Vzz_1e21_V_per_m2": 3.99, "asymmetry": 0.91, "isotope": "17O", "quadrupole_coupling_size_MHz": 2.47, "highest_NQR_line_MHz": 0.663}, "O4": {"Vzz_1e21_V_per_m2": -1.38, "asymmetry": 0.97, "isotope": "17O", "quadrupole_coupling_size_MHz": 0.853, "highest_NQR_line_MHz": 0.227}, "O5": {"Vzz_1e21_V_per_m2": -1.66, "asymmetry": 0.67, "isotope": "17O", "quadrupole_coupling_size_MHz": 1.03, "highest_NQR_line_MHz": 0.288}, "O6": {"Vzz_1e21_V_per_m2": 0.54, "asymmetry": 0.97, "isotope": "17O", "quadrupole_coupling_size_MHz": 0.333, "highest_NQR_line_MHz": 0.089}, "O7": {"Vzz_1e21_V_per_m2": -1.64, "asymmetry": 0.96, "isotope": "17O", "quadrupole_coupling_size_MHz": 1.02, "highest_NQR_line_MHz": 0.271}, "O8": {"Vzz_1e21_V_per_m2": 3.27, "asymmetry": 0.56, "isotope": "17O", "quadrupole_coupling_size_MHz": 2.03, "highest_NQR_line_MHz": 0.576}, "O9": {"Vzz_1e21_V_per_m2": 3.83, "asymmetry": 0.81, "isotope": "17O", "quadrupole_coupling_size_MHz": 2.37, "highest_NQR_line_MHz": 0.646}, "O10": {"Vzz_1e21_V_per_m2": -1.11, "asymmetry": 0.85, "isotope": "17O", "quadrupole_coupling_size_MHz": 0.685, "highest_NQR_line_MHz": 0.186}, "O11": {"Vzz_1e21_V_per_m2": -2.78, "asymmetry": 0.13, "isotope": "17O", "quadrupole_coupling_size_MHz": 1.72, "highest_NQR_line_MHz": 0.514}, "O12": {"Vzz_1e21_V_per_m2": 3.84, "asymmetry": 0.67, "isotope": "17O", "quadrupole_coupling_size_MHz": 2.38, "highest_NQR_line_MHz": 0.665}, "O13": {"Vzz_1e21_V_per_m2": -1.61, "asymmetry": 0.78, "isotope": "17O", "quadrupole_coupling_size_MHz": 0.996, "highest_NQR_line_MHz": 0.273}, "O14": {"Vzz_1e21_V_per_m2": 3.6, "asymmetry": 0.78, "isotope": "17O", "quadrupole_coupling_size_MHz": 2.23, "highest_NQR_line_MHz": 0.611}, "O15": {"Vzz_1e21_V_per_m2": 3.35, "asymmetry": 0.14, "isotope": "17O", "quadrupole_coupling_size_MHz": 2.07, "highest_NQR_line_MHz": 0.619}, "O16": {"Vzz_1e21_V_per_m2": 3.35, "asymmetry": 0.14, "isotope": "17O", "quadrupole_coupling_size_MHz": 2.07, "highest_NQR_line_MHz": 0.62}, "O17": {"Vzz_1e21_V_per_m2": 3.6, "asymmetry": 0.78, "isotope": "17O", "quadrupole_coupling_size_MHz": 2.23, "highest_NQR_line_MHz": 0.612}, "O18": {"Vzz_1e21_V_per_m2": -1.61, "asymmetry": 0.8, "isotope": "17O", "quadrupole_coupling_size_MHz": 0.995, "highest_NQR_line_MHz": 0.272}, "O19": {"Vzz_1e21_V_per_m2": 3.84, "asymmetry": 0.67, "isotope": "17O", "quadrupole_coupling_size_MHz": 2.38, "highest_NQR_line_MHz": 0.665}, "O20": {"Vzz_1e21_V_per_m2": -2.78, "asymmetry": 0.13, "isotope": "17O", "quadrupole_coupling_size_MHz": 1.72, "highest_NQR_line_MHz": 0.514}, "O21": {"Vzz_1e21_V_per_m2": -1.11, "asymmetry": 0.85, "isotope": "17O", "quadrupole_coupling_size_MHz": 0.684, "highest_NQR_line_MHz": 0.186}, "O22": {"Vzz_1e21_V_per_m2": 3.83, "asymmetry": 0.81, "isotope": "17O", "quadrupole_coupling_size_MHz": 2.37, "highest_NQR_line_MHz": 0.646}, "O23": {"Vzz_1e21_V_per_m2": 3.27, "asymmetry": 0.56, "isotope": "17O", "quadrupole_coupling_size_MHz": 2.02, "highest_NQR_line_MHz": 0.576}, "O24": {"Vzz_1e21_V_per_m2": -1.65, "asymmetry": 0.96, "isotope": "17O", "quadrupole_coupling_size_MHz": 1.02, "highest_NQR_line_MHz": 0.271}, "O25": {"Vzz_1e21_V_per_m2": 0.55, "asymmetry": 0.96, "isotope": "17O", "quadrupole_coupling_size_MHz": 0.34, "highest_NQR_line_MHz": 0.09}, "O26": {"Vzz_1e21_V_per_m2": -1.66, "asymmetry": 0.66, "isotope": "17O", "quadrupole_coupling_size_MHz": 1.03, "highest_NQR_line_MHz": 0.287}, "O27": {"Vzz_1e21_V_per_m2": -1.38, "asymmetry": 0.98, "isotope": "17O", "quadrupole_coupling_size_MHz": 0.852, "highest_NQR_line_MHz": 0.226}, "O28": {"Vzz_1e21_V_per_m2": 3.99, "asymmetry": 0.91, "isotope": "17O", "quadrupole_coupling_size_MHz": 2.47, "highest_NQR_line_MHz": 0.663}, "O29": {"Vzz_1e21_V_per_m2": 3.55, "asymmetry": 0.16, "isotope": "17O", "quadrupole_coupling_size_MHz": 2.2, "highest_NQR_line_MHz": 0.656}, "O30": {"Vzz_1e21_V_per_m2": -2.04, "asymmetry": 0.21, "isotope": "17O", "quadrupole_coupling_size_MHz": 1.26, "highest_NQR_line_MHz": 0.376}, "O31": {"Vzz_1e21_V_per_m2": -1.42, "asymmetry": 0.67, "isotope": "17O", "quadrupole_coupling_size_MHz": 0.878, "highest_NQR_line_MHz": 0.245}, "O32": {"Vzz_1e21_V_per_m2": -2.41, "asymmetry": 0.23, "isotope": "17O", "quadrupole_coupling_size_MHz": 1.49, "highest_NQR_line_MHz": 0.444}, "O33": {"Vzz_1e21_V_per_m2": -1.42, "asymmetry": 0.68, "isotope": "17O", "quadrupole_coupling_size_MHz": 0.881, "highest_NQR_line_MHz": 0.246}}}, "structure": {"cell": {"a": 3.822, "b": 11.373, "c": 15.068, "alpha": 83.55, "beta": 82.77, "gamma": 80.34}, "sites": [["Nb", "1a", 0, 0, 0], ["Nb", "1a", 0.0145, 0.2375, 0.6678], ["Nb", "1a", 0.0901, 0.4723, 0.3324], ["Nb", "1a", 0.1669, 0.9077, 0.7603], ["Nb", "1a", 0.2147, 0.1429, 0.4242], ["Nb", "1a", 0.3398, 0.8138, 0.5188], ["Nb", "1a", 0.6001, 0.7538, 0.0548], ["Nb", "1a", 0.7091, 0.4247, 0.1494], ["Nb", "1a", 0.7624, 0.66, 0.8134], ["Nb", "1a", 0.8244, 0.0953, 0.2413], ["Nb", "1a", 0.9137, 0.3302, 0.9059], ["Nb", "1a", 0.9329, 0.5676, 0.5737], ["Mo", "1a", 0.2133, 0.7838, 0.2868], ["O", "1a", 0.0124, 0.5293, 0.4425], ["O", "1a", 0.0357, 0.6541, 0.2727], ["O", "1a", 0.0713, 0.8041, 0.0556], ["O", "1a", 0.0872, 0.9426, 0.883], ["O", "1a", 0.1118, 0.063, 0.7119], ["O", "1a", 0.1369, 0.1846, 0.5365], ["O", "1a", 0.1607, 0.3093, 0.3679], ["O", "1a", 0.186, 0.4379, 0.1839], ["O", "1a", 0.2427, 0.7079, 0.8065], ["O", "1a", 0.2588, 0.8481, 0.6356], ["O", "1a", 0.2863, 0.9663, 0.4627], ["O", "1a", 0.3126, 0.0914, 0.2777], ["O", "1a", 0.3799, 0.3329, 0.918], ["O", "1a", 0.417, 0.6125, 0.5575], ["O", "1a", 0.4318, 0.7525, 0.3849], ["O", "1a", 0.4981, 0.8151, 0.1888], ["O", "1a", 0.5147, 0.9551, 0.0162], ["O", "1a", 0.5484, 0.2347, 0.6557], ["O", "1a", 0.6109, 0.4762, 0.2959], ["O", "1a", 0.6429, 0.6013, 0.1109], ["O", "1a", 0.6713, 0.7195, 0.938], ["O", "1a", 0.6868, 0.8597, 0.7672], ["O", "1a", 0.7386, 0.1297, 0.3897], ["O", "1a", 0.7663, 0.2583, 0.2058], ["O", "1a", 0.7888, 0.383, 0.0371], ["O", "1a", 0.8172, 0.5047, 0.8618], ["O", "1a", 0.8427, 0.625, 0.6906], ["O", "1a", 0.8617, 0.7635, 0.518], ["O", "1a", 0.8921, 0.9135, 0.3009], ["O", "1a", 0.9134, 0.0383, 0.1312], ["O", "1a", 0.9413, 0.1583, 0.9605], ["O", "1a", 0.9638, 0.2838, 0.7869], ["O", "1a", 0.9897, 0.4093, 0.6131]], "relaxed_in": "r²SCAN", "starting_structure": "a guess, made by putting other elements into another crystal's structure, and relaxing or resizing it with learned potentials"}, "ground_state": {"method": "r²SCAN", "program": "dft", "energy_above_hull_meV_per_atom": 0, "magnetic_order": "none"}, "notes_on_the_results": {"notes": ["By Löwdin's projections, Nb11's d orbitals hold 2.94 electrons, and dxy + dx²−y² − (dxz + dyz)/2 − dz² is −0.14, with z along the axis of Vzz; Nb2's d orbitals hold 2.94 electrons, and dxy + dx²−y² − (dxz + dyz)/2 − dz² is −0.14, with z along the axis of Vzz; Nb4's d orbitals hold 2.97 electrons, and dxy + dx²−y² − (dxz + dyz)/2 − dz² is 0.00, with z along the axis of Vzz. These counts move charge from anions to cations, so they compare only between sites with like neighbours, and to about 0.03 electron. A positive imbalance makes Vzz more positive, but uneven p orbitals, which aren't counted, often outweigh it.", "Where the asymmetry is near 1, Vzz's sign and axis say little."]}, "run_times": {"this_property": ["r²SCAN single point with electric field gradients (46 atoms, 72 k-points): 42 s on 16 vCPUs (AMD EPYC).", "r²SCAN single point (46 atoms, 72 k-points): 75 s on 16 vCPUs (AMD EPYC).", "Together these used 31 vCPU-minutes."]}}